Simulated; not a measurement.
{"formula": "NaLa(SO4)2", "space_group": "P-1", "property": "orbital make-up of the electronic states", "method": {"name": "r²SCAN, with Löwdin's projections of the states", "program": "our DFT code", "known_error": "In our tests on 61 crystals, our DFT code and VASP agreed within 0.05 eV on a centre and 1 point on a share nine times in ten, but another choice of orbitals often changes a share by 10 to 60% of itself, and typically moves a centre by 0.1 eV, or by 0.3 for an early metal's d and 0.7 for a metal's p."}, "notes": ["Our DFT code projects the states on free atoms' orbitals, made orthogonal by Löwdin's method, and our own script averages over energy, so counts and shares are approximate.", "A shell's centre is the mean energy of the middle 80% of its filled states, over all its element's atoms, and its marks are the means around their 10% and 90% points. Its count includes its share of the bonds, so a formally empty shell has one too.", "What a shell has below the lowest energy that is counted, as in the 2s bands of N, O and F, is left out, so its count can be short.", "Energies are from the valence-band top, and states are counted down to −12 eV. A shell may have gaps between its marks, so its centre is a mean and needn't be a level. Weight in a distant band can pull a mark far out, and the centre too.", "The shares of the highest filled and the lowest empty state are means over any states that are degenerate with them. Those within 0.3 eV can differ, since a flatter band nearby can outweigh that state.", "The rest of the states lies in shells that aren't named, such as most elements' outer s, or in no orbital, as between the atoms. Most metals' empty p shells aren't projected on, so their neighbours' counts and shares take in part of that weight.", "The d shell of La is wide enough to take in part of the neighbours' states, so its weight in the filled states can be too high.", "The f shell of La is empty in the free atom, so its count is mixed in from other states, and its weight in the filled states depends much on the projection.", "r²SCAN puts the empty f levels of La too low, so their share of the lowest empty states can be too high.", "The remaining notes are on the crystal's structure and ground state.", "The gap in r²SCAN is typically 20 to 30% too narrow, by our tests."], "caution": "The crystal's structure or ground state is in some doubt; see the notes after the results.", "structure": {"cell": {"a": 6.449, "b": 6.757, "c": 7.083, "alpha": 87.47, "beta": 88.37, "gamma": 77.68}, "sites": [["Na", "2i", 0.0812, 0.211, 0.1514], ["La", "2i", 0.3787, 0.2719, 0.6769], ["S", "2i", 0.1219, 0.7018, 0.3382], ["S", "2i", 0.3953, 0.8003, 0.8241], ["O", "2i", 0.013, 0.6224, 0.186], ["O", "2i", 0.0389, 0.2374, 0.5106], ["O", "2i", 0.2208, 0.8699, 0.2703], ["O", "2i", 0.2291, 0.9786, 0.8718], ["O", "2i", 0.3037, 0.542, 0.4087], ["O", "2i", 0.2965, 0.6273, 0.7967], ["O", "2i", 0.4398, 0.2515, 0.0313], ["O", "2i", 0.5019, 0.1365, 0.3548]], "relaxed_in": "r²SCAN", "starting_structure": "a calculated one from the Materials Project"}, "values": {"filled_shells": {"La 5d": {"electrons_per_atom": 1.1, "centre_eV": -3.88, "lower_mark_eV": -7.5, "upper_mark_eV": -0.9}, "La 4f": {"electrons_per_atom": 0.2, "centre_eV": -2.32, "lower_mark_eV": -6.3, "upper_mark_eV": -0.4}, "S 3p": {"electrons_per_atom": 1.2, "centre_eV": -6.08, "lower_mark_eV": -6.6, "upper_mark_eV": -4.5}, "O 2p": {"electrons_per_atom": 4.8, "centre_eV": -2.77, "lower_mark_eV": -6.5, "upper_mark_eV": -0.4}}, "shares_within_0.3_eV_of_the_valence_band_top_percent": {"O 2p": 98, "the rest": 1}, "shares_within_0.3_eV_of_the_conduction_band_bottom_percent": {"La 4f": 97, "La 5d": 1, "O 2p": 1, "the rest": 1}, "shares_of_the_highest_filled_state_percent": {"O 2p": 99, "the rest": 1}, "shares_of_the_lowest_empty_state_percent": {"La 4f": 97, "La 5d": 2, "O 2p": 1, "the rest": 1}}, "ground_state": {"method": "r²SCAN", "program": "our DFT code", "energy_above_hull_meV_per_atom": 0, "magnetic_order": "none"}, "notes_on_the_results": {"notes": ["The remaining notes are on the crystal's structure and ground state.", "Learned potentials relaxed some other structures of this formula and put them higher, and DFT didn't calculate them, so one may still be lower."]}, "run_times": {"this_property": ["Our DFT code, r²SCAN single point with density of states (24 atoms, 4×4×4 k-mesh, 648-point k-mesh for the density of states): 53 s on 16 vCPUs (AMD EPYC)."]}}